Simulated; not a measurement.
{"formula": "CH9Cl2N5", "space_group": "P2_1/c", "property": "band gap", "method": {"name": "HSE06, without phonons or spin–orbit coupling, but for the values that name the coupling", "program": "dft", "known_error": "In our tests on crystals of molecules or rare-gas atoms, HSE06's gap was 2 to 4.6 eV narrower than our G₀W₀'s and 3.8 narrower than one measured band gap, though 0.3 above one edge of absorption."}, "notes": ["Coordinates of k are in the reciprocal axes of the conventional cell."], "values": {"band_gap_eV": 6.28, "gap_type": "direct", "valence_top_at": "Γ", "conduction_bottom_at": "Γ", "least_direct_gap_eV": 6.28, "band_gap_with_spin_orbit_eV": 6.28}, "structure": {"cell": {"a": 4.52, "b": 21.225, "c": 6.894, "beta": 94.76}, "sites": [["C", "4e", 0.0752, 0.1241, 0.115], ["H", "4e", 0.0076, 0.0786, 0.5559], ["H", "4e", 0.1239, 0.6855, 0.7762], ["H", "4e", 0.1885, 0.7018, 0.4464], ["H", "4e", 0.1939, 0.6452, 0.1695], ["H", "4e", 0.1901, 0.2177, 0.8208], ["H", "4e", 0.2364, 0.0455, 0.4068], ["H", "4e", 0.3029, 0.1218, 0.4861], ["H", "4e", 0.3367, 0.0466, 0.12], ["H", "4e", 0.3635, 0.0978, 0.9262], ["N", "4e", 0.0393, 0.6706, 0.4952], ["N", "4e", 0.0509, 0.6113, 0.2164], ["N", "4e", 0.0587, 0.1784, 0.8188], ["N", "4e", 0.141, 0.0884, 0.4423], ["N", "4e", 0.3001, 0.0904, 0.0623], ["Cl", "4e", 0.3224, 0.5428, 0.7838], ["Cl", "4e", 0.4675, 0.7083, 0.045]], "relaxed_in": "r²SCAN+rVV10", "starting_structure": "a measured one from the Crystallography Open Database"}, "ground_state": {"method": "r²SCAN+rVV10", "program": "dft", "energy_above_hull_meV_per_atom": 188, "band_gap_eV": 5.24, "magnetic_order": "none"}, "notes_on_the_results": {"notes": ["The valence bands are as high at a point near k = (0.17, 0, 0), to within 0.01 eV.", "Spin–orbit coupling doesn't change the gap in r²SCAN on this structure, and so is taken not to change HSE06's."]}, "run_times": {"this_property": ["HSE06 single point with band energies (68 atoms, 12 k-points, bands at 7 k-points): 41 s on 32 vCPUs (Intel Xeon).", "r²SCAN single point, 2 runs (68 atoms): 16 s (18 k-points) and 26 s (80 k-points) on 16 vCPUs (Intel Xeon).", "r²SCAN single point with band energies, 3 runs (68 atoms, 18 k-points): from 18 s (bands at 11 k-points) to 50 s (bands at 71 k-points) on 16 vCPUs (Intel Xeon), summing to 91 s.", "r²SCAN+SOC single point with band energies (68 atoms, 18 k-points, with a search for the band edges over many further k-points): 31 s on 16 vCPUs (Intel Xeon).", "Together these used 66 vCPU-minutes.", "Of these, the runs added for a study of the band edges with spin–orbit coupling (methods run: r²SCAN, r²SCAN+SOC) used 44 vCPU-minutes.", "A calculation may also rest on runs that weren't added for it."]}}